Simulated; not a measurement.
{"formula": "YIr2", "space_group": "Fd-3m", "property": "electric field gradients and quadrupole couplings", "method": {"name": "r²SCAN", "program": "dft", "known_error": "These runs use's own PAW data, which differ from the ground state's."}, "notes": ["The gradients are for atoms at rest. Vzz is the tensor's principal value of largest size. A coupling is the size of eQVzz/h, for the isotope's tabulated quadrupole moment Q (Stone, IAEA, INDC(NDS)-0833, 2021).", "Spin–orbit coupling is left out, which can move the gradients at and beside Ir. In our tests it moved some heavy elements' by next to nothing, and Bi's in Bi₂Se₃ by over half."], "caution": "The crystal's structure or ground state is in some doubt; see the notes after the results.", "structure": {"origin_choice": 2, "cell": {"a": 7.539}, "sites": [["Y", "8a", 0.125, 0.125, 0.125], ["Ir", "16d", 0.5, 0.5, 0.5]], "relaxed_in": "r²SCAN", "starting_structure": "a measured one from the Crystallography Open Database"}, "values": {"sites": {"Y": {"Vzz_1e21_V_per_m2": 0.0}, "Ir": {"Vzz_1e21_V_per_m2": -21.8, "asymmetry": 0.0, "Vzz_axis": "along ⟨111⟩", "isotope": "191Ir", "quadrupole_coupling_size_MHz": 430, "highest_NQR_line_MHz": 215}}}, "ground_state": {"method": "r²SCAN", "program": "dft", "energy_above_hull_meV_per_atom": 0, "magnetic_order": "none"}, "notes_on_the_results": {"notes": ["Among the atoms of Ir, Vzz lies along 4 different directions.", "By Löwdin's projections in the DFT code, Ir's d orbitals hold 7.99 electrons, and dxy + dx²−y² − (dxz + dyz)/2 − dz² is +0.25, with z along the axis of Vzz. These counts move charge from anions to cations, so they compare only between sites with like neighbours, and to about 0.03 electron. A positive imbalance makes Vzz more positive, but uneven p orbitals, which aren't counted, often outweigh it.", "The gradient at Ir is less sure than the known error says.", "The remaining notes are on the crystal's structure and ground state.", "Spin–orbit coupling takes the ground state's density of states at the Fermi level from 0.52 to 0.73 per eV per atom. So large a change may come from a sharp peak, and is then unreliable."]}, "run_times": {"this_property": ["r²SCAN single point with electric field gradients (6 atoms, 16×16×16 k-mesh): 23 s on 4 vCPUs (Intel Xeon).", "r²SCAN single point with electric field gradients on a coarser k-mesh as a check (6 atoms, 12×12×12 k-mesh): 18 s on 4 vCPUs (Intel Xeon).", "r²SCAN single point (6 atoms, 1,024 k-points): 4 s on 4 vCPUs (AMD EPYC).", "Together these used 3.0 vCPU-minutes."]}}